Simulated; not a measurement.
{"formula": "C10H12F6O6", "space_group": "P2_1", "property": "relaxed structure and formation energy", "method": {"name": "r²SCAN+rVV10", "program": "dft", "known_error": "On molecular and organic crystals with hydrogen in our tests, none with a Hubbard U, it put 14 formation energies 0.1 eV per atom below their measured enthalpies, and made volumes 5% too small, on average. Its competing phases and elements may have used any of our builds. Put on one zero, their energies agreed within 0.13 meV per atom in nine of ten, but about one magnetic run in fifty ended in another state."}, "notes": ["The hull is built from a list of measured and predicted phases of these elements, in the same method. Most of those were relaxed by a learned potential and then loosely by DFT, which in a few left the potential's cell as it was.", "The formation energy leaves out zero-point energy, which matters with so much hydrogen.", "The cohesive energy is relative to free atoms, and not to free molecules.", "An organic compound can lie far above the hull and still keep, since its bonds change only over high barriers.", "The groups are judged by their atoms' distances, and leave out bonds to metals.", "A label such as C1 counts that element's sites, in the structure's order.", "The formation energy is relative to graphite, H₂ molecules, O₂ molecules and F₂ molecules.", "Our list of phases has no other structure of this formula, so none was compared.", "In a crystal of molecules, the gap in r²SCAN+rVV10 was typically 35 to 45% narrower than by G₀W₀ in our tests."], "values": {"formation_energy_eV_per_atom": -0.85, "energy_above_hull_meV_per_atom": 236, "cohesive_energy_eV_per_atom": 4.6, "band_gap_eV": 5.58, "gap_is_direct": true, "least_direct_gap_eV": 5.58, "density_g_per_cm3": 1.88, "volume_Å3_per_atom": 8.9, "magnetic_order": "none", "covalent_groups_of_non_metals_per_formula_unit": {"C10H12F6O6": 1}, "dimensions_of_bonding": 0, "is_polar": true, "nearest_neighbours_Å": {"H–O": 0.97, "C–H": 1.09, "C–O": 1.21, "C–F": 1.34}, "neighbours": {"C1 and C3": "2 H at 1.09 Å (109 to 110° apart), 1 O at 1.46 Å and 1 C at 1.51 Å (O–C–C 106 to 110°)", "C2 and C4": "2 H at 1.09 to 1.10 Å (106° apart) and 2 C at 1.51 to 1.53 Å (C–C–C 113°)", "C5 and C6": "2 O at 1.21 to 1.32 Å (127° apart) and 1 C at 1.52 Å", "C7 and C8": "1 H at 1.10 Å, 1 O at 1.39 to 1.40 Å and 2 C at 1.52 to 1.53 Å", "C9 and C10": "3 F at 1.34 to 1.35 Å and 1 C at 1.53 Å", "H1, H2, H3, H4, H5, H6, H7, H9, H10 and H11": "1 C at 1.09 to 1.10 Å", "H8": "1 O at 0.97 Å, facing 1 O at 2.06 Å (O–H···O 145°)", "H12": "1 O at 0.98 Å, facing 1 O at 1.73 Å (O–H···O 157°)", "O1 and O4": "1 C at 1.21 Å", "O2 and O3": "2 C at 1.31 to 1.46 Å (118 to 119° apart)", "O5 and O6": "1 H at 0.97 to 0.98 Å and 1 C at 1.39 to 1.40 Å", "F1, F2, F3, F4, F5 and F6": "1 C at 1.34 to 1.35 Å"}, "lowest_mixture_of_other_formulas": [{"formula": "(H3O)(HF)F", "space_group": "P2_1/c", "share_of_atoms": 0.618, "formation_energy_eV_per_atom": -1.46, "structure_is_from": "the Materials Project"}, {"formula": "C", "share_of_atoms": 0.25}, {"formula": "CO2", "space_group": "Pa-3", "share_of_atoms": 0.132, "formation_energy_eV_per_atom": -1.384, "structure_is_from": "the Materials Project"}], "energy_above_that_mixture_meV_per_atom": 236}, "structure": {"cell": {"a": 7.149, "b": 4.797, "c": 17.784, "beta": 97}, "sites": [["C", "2a", 0.0411, 0, 0.3518], ["C", "2a", 0.0453, 0.8777, 0.2738], ["C", "2a", 0.0947, 0.4161, 0.8635], ["C", "2a", 0.1245, 0.4627, 0.7818], ["C", "2a", 0.1336, 0.1986, 0.5762], ["C", "2a", 0.1623, 0.0461, 0.069], ["C", "2a", 0.3178, 0.2624, 0.0673], ["C", "2a", 0.3302, 0.1219, 0.5586], ["C", "2a", 0.4093, 0.3378, 0.1472], ["C", "2a", 0.4617, 0.0788, 0.6325], ["H", "2a", 0.0361, 0.2264, 0.35], ["H", "2a", 0.0506, 0.2039, 0.8749], ["H", "2a", 0.0571, 0.6503, 0.2773], ["H", "2a", 0.1601, 0.9336, 0.3916], ["H", "2a", 0.1565, 0.6835, 0.7744], ["H", "2a", 0.1755, 0.9525, 0.2543], ["H", "2a", 0.2195, 0.4699, 0.9024], ["H", "2a", 0.2004, 0.7985, 0.5123], ["H", "2a", 0.2498, 0.3476, 0.7707], ["H", "2a", 0.2521, 0.453, 0.0424], ["H", "2a", 0.3892, 0.2954, 0.5291], ["H", "2a", 0.4811, 0.819, 0.9945], ["O", "2a", -0.0027, 0.0588, 0.5528], ["O", "2a", 0.0551, 0.108, 0.1218], ["O", "2a", 0.1344, 0.4225, 0.6189], ["O", "2a", 0.1449, 0.8479, 0.0267], ["O", "2a", 0.326, 0.8795, 0.5151], ["O", "2a", 0.4558, 0.158, 0.0256], ["F", "2a", 0.2995, 0.5007, 0.1846], ["F", "2a", 0.3796, 0.9213, 0.6822], ["F", "2a", 0.3798, 0.4478, 0.3807], ["F", "2a", 0.4293, 0.9788, 0.857], ["F", "2a", 0.4529, 0.1089, 0.1891], ["F", "2a", 0.4886, 0.8212, 0.3334]], "relaxed_in": "r²SCAN+rVV10", "before_relaxation": {"source": "a measured one from the Crystallography Open Database", "space_group": "P2_1", "cell": {"a": 7.232, "b": 5.001, "c": 17.966, "beta": 96.19}, "sites": [["C", "2a", 0.0333, 0, 0.3511], ["C", "2a", 0.0445, 0.889, 0.2736], ["C", "2a", 0.0832, 0.4262, 0.8631], ["C", "2a", 0.1167, 0.4699, 0.7824], ["C", "2a", 0.1367, 0.2047, 0.5779], ["C", "2a", 0.1743, 0.0536, 0.0706], ["C", "2a", 0.3215, 0.2697, 0.068], ["C", "2a", 0.3301, 0.1272, 0.5593], ["C", "2a", 0.4137, 0.3371, 0.1467], ["C", "2a", 0.4588, 0.0726, 0.6313], ["H", "2a", 0.0393, 0.1937, 0.3497], ["H", "2a", 0.0424, 0.2442, 0.8705], ["H", "2a", 0.0491, 0.6954, 0.2765], ["H", "2a", 0.138, 0.936, 0.3846], ["H", "2a", 0.1433, 0.6578, 0.7753], ["H", "2a", 0.1593, 0.9496, 0.2558], ["H", "2a", 0.1963, 0.4583, 0.8961], ["H", "2a", 0.2164, 0.7915, 0.5145], ["H", "2a", 0.2258, 0.3689, 0.7723], ["H", "2a", 0.264, 0.4312, 0.0449], ["H", "2a", 0.3815, 0.2751, 0.5323], ["H", "2a", 0.4771, 0.8102, 0.9909], ["O", "2a", 0.001, 0.0779, 0.5535], ["O", "2a", 0.0615, 0.1166, 0.1215], ["O", "2a", 0.1402, 0.4169, 0.6212], ["O", "2a", 0.1624, 0.8603, 0.0311], ["O", "2a", 0.3241, 0.8979, 0.5147], ["O", "2a", 0.4569, 0.1759, 0.0247], ["F", "2a", 0.3052, 0.484, 0.1856], ["F", "2a", 0.3761, 0.9157, 0.6785], ["F", "2a", 0.3871, 0.4525, 0.3834], ["F", "2a", 0.4307, 0.9757, 0.8579], ["F", "2a", 0.4602, 0.1168, 0.1861], ["F", "2a", 0.492, 0.7973, 0.3319]]}}, "measured": ["Measured at 150 K: a = 7.232 Å, b = 5.001 Å, c = 17.966 Å and β = 96.19° (Takahashi et al., CrystEngComm, 2006; COD 7203127). The relaxed volume is 6.3% smaller. In the measured cell, the relaxed fractional coordinates put every atom but H within 0.15 Å of its measured place, and every H within 0.22 Å. A measured place of H is often rough, above all where it was found with X-rays, which hardly see H and put it too near the atom that it is bonded to."], "notes_on_the_results": {"notes": ["DFT reaches this structure both by itself and after a learned potential has taken the relaxation's first steps. No distortion of lower symmetry was looked for, except any that an order of spins or orbitals brings, so the crystal may be unstable against one.", "Its volume ends 6% smaller than in the measured structure from which it began. The calculation leaves out thermal and zero-point expansion.", "The strongest bonds, judged by their lengths, form separate C₁₀H₁₂O₆F₆ groups, and the shortest contact between those is H–O at 1.73 Å. Between atoms other than H it is O–O at 2.67 Å.", "No moments survive from a start with parallel spins.", "The band gap is direct, at a point near k = (0.37, 0.44, −0.32). The valence bands are as high at a point near k = (0, 0.43, 0), to within 0.01 eV. The conduction bands are as low at a point near k = (0.47, 0.43, 0.05), to within 0.01 eV. Here k is in the reciprocal axes of the conventional cell."]}, "run_times": {"relaxation_and_ground_state": ["The learned potential PET-MAD, first guess at the structure, which DFT may not use (68 atoms): 52 s on 4 vCPUs (AMD EPYC).", "r²SCAN+rVV10 single point, 2 runs (68 atoms, 18 k-points, spin-polarised): 14 to 26 s each on 16 vCPUs.", "r²SCAN+rVV10 relaxation, 3 runs (68 atoms): from 33 s (12 k-points, 13 steps) to 81 s (18 k-points, 14 steps) on 16 vCPUs (Intel Xeon), summing to 2.7 min.", "r²SCAN+rVV10 single point with band energies, 3 runs (68 atoms, 18 k-points): from 24 s (bands at 40 k-points) to 45 s (bands at 30 k-points) on 16 vCPUs, summing to 1.9 min.", "Together these used 87 vCPU-minutes."]}}